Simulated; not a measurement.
{"formula": "NaCuZrS3", "space_group": "Cmcm", "property": "Seebeck coefficient against doping and temperature", "of": {"carriers": "holes"}, "method": {"name": "Boltzmann equation at a constant relaxation time, on r²SCAN's bands with spin–orbit coupling", "program": "The DFT code and BoltzTraP2 26.3.1", "known_error": "In our tests on 18 doped crystals with gaps under 1 eV in r²SCAN, it missed 76 measured coefficients by 24 μV/K in the median, and nine in ten by under 100. Our checks add no k-points between the lines that a note describes, so a value can occasionally be off by several times what they show, above all where many bands cross near an edge, as in a supercell."}, "notes": ["Each mass is that of one parabolic band with as many holes and the same conductivity or Seebeck coefficient. Those are of the holes alone, and count the undoped crystal's own among them.", "While one sign of carrier conducts, the coefficient depends on how the relaxation time changes with energy, and not on its length. The second set of values has scattering in proportion to the density of states, which in doped crystals missed measurements by more, nearly always falling short, and sometimes had the wrong sign.", "The highest power factor is sought among the dopings of 10¹⁷ to 10²¹ per cm³ that give the coefficient the carriers' own sign, and leave the Fermi level within 0.5 eV of the gap.", "Doping only moves the Fermi level in the static crystal's bands, which is crude at 10²¹ per cm³. Phonon drag and polarons are left out, and whether the crystal can be so doped or so heated isn't calculated.", "The remaining notes are on the crystal's structure and ground state.", "r²SCAN puts Cu's and Ag's filled d levels too high, so such a compound's gap is typically 0.6 to 1.1 eV too narrow, and can close."], "caution": "Some of these results are doubtful; see the notes after them.", "values": {"net_doping_per_cm3": [1e+18, 1e+19, 1e+20, 1e+21], "seebeck_coefficient_microvolt_per_K": {"300 K": [546, 348, 156, 31], "600 K": [602, 414, 218, 66], "900 K": [130, 414, 262, 98]}, "seebeck_coefficient_with_scattering_by_density_of_states_microvolt_per_K": {"300 K": [522, 325, 141, 2], "600 K": [584, 392, 196, 18], "900 K": [286, 403, 228, 41]}, "seebeck_coefficient_by_axis_microvolt_per_K": {"a": {"300 K": [545, 348, 155, 22], "600 K": [596, 411, 214, 50], "900 K": [47, 394, 252, 80]}, "b": {"300 K": [476, 279, 92, 103], "600 K": [454, 407, 240, 313], "900 K": [-309, 406, 492, 346]}, "c": {"300 K": [550, 352, 159, 50], "600 K": [622, 426, 231, 95], "900 K": [531, 473, 286, 126]}}, "conductivity_over_relaxation_time_1e18_per_ohm_m_s": {"300 K": [0.041, 0.41, 3.9, 28], "600 K": [0.037, 0.37, 3.6, 27], "900 K": [0.13, 0.35, 3.2, 26]}, "conductivity_over_relaxation_time_by_axis_1e18_per_ohm_m_s": {"a": {"300 K": [0.094, 0.94, 9.0, 59], "600 K": [0.084, 0.83, 8.0, 55], "900 K": [0.32, 0.79, 7.0, 51]}, "b": {"300 K": [0.00046, 0.0044, 0.029, 0.16], "600 K": [0.00029, 0.0026, 0.022, 0.37], "900 K": [0.0046, 0.0048, 0.039, 0.88]}, "c": {"300 K": [0.029, 0.29, 2.8, 24], "600 K": [0.027, 0.27, 2.7, 26], "900 K": [0.072, 0.27, 2.6, 26]}}, "undoped_seebeck_coefficient_microvolt_per_K": {"600 K": 31, "900 K": 3}, "undoped_seebeck_coefficient_with_scattering_by_density_of_states_microvolt_per_K": {"600 K": 301, "900 K": 196}, "undoped_seebeck_coefficient_by_axis_microvolt_per_K": {"a": {"600 K": -65, "900 K": -84}, "b": {"600 K": -706, "900 K": -384}, "c": {"600 K": 669, "900 K": 514}}, "undoped_conductivity_over_relaxation_time_1e18_per_ohm_m_s": {"600 K": 0.0059, "900 K": 0.13}, "undoped_conductivity_over_relaxation_time_by_axis_1e18_per_ohm_m_s": {"a": {"600 K": 0.015, "900 K": 0.32}, "b": {"600 K": 0.00034, "900 K": 0.0054}, "c": {"600 K": 0.0026, "900 K": 0.058}}, "undoped_carriers_of_each_sign_per_cm3": {"600 K": 8.6e+16, "900 K": 2e+18}, "fermi_level_below_the_valence_band_top_eV": {"300 K": [-0.1, -0.04, 0.03, 0.26], "600 K": [-0.26, -0.14, -0.01, 0.24], "900 K": [-0.35, -0.25, -0.06, 0.22]}, "conductivity_mass_in_electron_masses": {"300 K": [0.69, 0.69, 0.71, 1.0], "600 K": [0.77, 0.77, 0.79, 1.0], "900 K": [0.85, 0.85, 0.88, 1.1]}, "seebeck_mass_in_electron_masses": {"300 K": [1.5, 1.5, 1.4, 1.0], "600 K": [1.3, 1.3, 1.2, 1.1], "900 K": [1.2, 1.2, 1.2, 1.2]}, "highest_power_factor_over_relaxation_time_1e10_W_per_m_K2_s": {"300 K": 9.6, "600 K": 18, "900 K": 28}, "doping_at_that_power_factor_per_cm3": {"300 K": 9e+19, "600 K": 2e+20, "900 K": 3e+20}, "seebeck_coefficient_at_that_power_factor_microvolt_per_K": {"300 K": 168, "600 K": 171, "900 K": 164}, "gap_of_these_bands_eV": 0.79}, "structure": {"cell": {"a": 3.704, "b": 12.969, "c": 9.782}, "sites": [["Na", "4c", 0, 0.2501, 0.25], ["Cu", "4c", 0, 0.5302, 0.25], ["Zr", "4a", 0, 0, 0], ["S", "4c", 0, 0.9229, 0.25], ["S", "8f", 0, 0.3693, 0.5604]], "relaxed_in": "r²SCAN", "starting_structure": "a calculated one from the Materials Project"}, "ground_state": {"method": "r²SCAN", "program": "dft", "energy_above_hull_meV_per_atom": 0, "magnetic_order": "none"}, "notes_on_the_results": {"notes": ["The undoped crystal's own electrons and holes change the coefficient by 10 μV/K or more up to 10¹⁸ per cm³ at 600 K and up to 10¹⁹ at 900 K, and the second set's often at heavier doping and lower temperature too. Those values hang on the gap, and on giving electrons and holes the same relaxation time. r²SCAN usually makes a gap too narrow. HSE06 gives these bands a gap of 1.40 eV.", "The bands have a gap of 0.79 eV, against a gap of 0.79 eV without spin–orbit coupling.", "Within 0.3 eV of their top, the valence bands have maxima at Γ (one valley) and at Γ (one valley, 0.27 eV lower).", "The sums count the calculated bands' states within 1.2 eV of the band edges, with BoltzTraP2's limit on the Fermi function's argument (fd._FD_XMAX) set to 60. For the second set, our script finds the mean squared velocity at each energy in bins of 0.005 meV, on up to eight randomly shifted k-meshes.", "BoltzTraP2 interpolated the bands from 615 k-points that symmetry leaves distinct, and misses further points near the edges by about 1 meV. The crystal's lattice planes lie up to 9.8 Å apart, so each k-point near a band edge was put on a line of 16 across the zone, at right angles to those planes. As a check, the sums were repeated with lines of half as many, and with a Fourier series that is smoother from one line to the next, each time with other random shifts. That changes the given tables of Seebeck coefficients and conductivities by 4% or less, with a coefficient's size taken as at least 86 μV/K and at most 500.", "The undoped values hang on the gap, and the coefficient above all on the assumption that electrons and holes have the same relaxation time. At 600 K they hold only for a perfect crystal, since a real one's defects can outnumber so few carriers. At 300 K so few carriers cross the gap that they aren't given.", "The values without an axis are for grains of all orientations side by side. It can conduct under 5% as well along b as it does at best, so the coefficient there is of little use, and a few carriers of the other sign can set it."]}, "run_times": {"this_property": ["r²SCAN+SOC single point with band energies, 3 runs (12 atoms, 96 k-points): from 20 s (bands at 42 k-points) to 32 s (bands at 130 k-points) on 16 vCPUs (AMD EPYC), summing to 77 s.", "r²SCAN+SOC single point with band energies, 2 runs (12 atoms, 96 k-points): 42 s (bands at 203 k-points) and 88 s (bands at 202 k-points) on 16 vCPUs (Intel Xeon).", "BoltzTraP2, band interpolation and Boltzmann transport, 3 runs (12 atoms, 10 bands): from 13 s to 20 s (both of those: 615 irreducible k-points) on 4 vCPUs (AMD EPYC), summing to 47 s.", "BoltzTraP2, band interpolation and search for valleys (12 atoms, 10 bands, 216 irreducible k-points): 3 s on 4 vCPUs (AMD EPYC).", "Together these used 59 vCPU-minutes."]}}